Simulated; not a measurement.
{"formula": "Y3Al5O12", "space_group": "Ia-3d", "property": "point defect", "of": {"defect": "Ru on Y's site"}, "method": {"name": "DD-RSH-CAM supercell at one k-point, with the atoms relaxed from where r²SCAN left them after a search in PBEsol, and corrected for its size, with r²SCAN's changes of energy in a larger supercell of 160 atoms", "program": "VASP 6.6.1, with our DFT code for the band gap and the permittivities, and pydefect 0.10.1 for the correction", "known_error": "Only four levels of V to Ni in semiconductors were checked, which were 0.5 eV from measured ones on average and up to 1.2; those tests had no larger supercell, no relaxation in the hybrid and no 4d or 5d guest. This method failed a later check on impurities of many sorts, though it would have passed without the cases in Ge. It missed 6 of 24 measured levels, and we allowed at most a fifth. With each missed one put at a band edge, it was off by 19% of the gap on average, and a guess of mid-gap by 28%. That leaves out 82 more, which it hadn't settled or hadn't been run for. Of the 17 in hosts other than Ge it missed 3, and was off by 14%, against that guess's 25%."}, "notes": ["Each charge's spin was chosen at a k-point that splits degenerate levels, and in PBEsol unless another came close there, so a higher one may be the true one. Only the nearest neighbours are listed, so longer bonds may be left out.", "The remaining notes are on the crystal's structure and ground state.", "The gap in r²SCAN is typically 20 to 30% too narrow, by our tests."], "caution": "Some of these results are doubtful; see the notes after them.", "structure": {"cell": {"a": 12.01}, "sites": [["Y", "24c", 0.125, 0, 0.25], ["Al", "16a", 0, 0, 0], ["Al", "24d", 0.375, 0, 0.25], ["O", "96h", 0.0307, 0.0504, 0.6489]], "relaxed_in": "r²SCAN", "starting_structure": "a measured one from the Crystallography Open Database"}, "values": {"host_band_gap_eV": 8.15, "stable_charges": [3, 2, 1, 0, -1, -2, -3], "transition_levels": [{"charges": "+3/+2", "above_valence_band_eV": 0.16, "below_conduction_band_eV": 7.99}, {"charges": "+2/+1", "above_valence_band_eV": 1.82, "below_conduction_band_eV": 6.33}, {"charges": "+1/0", "above_valence_band_eV": 2.88, "below_conduction_band_eV": 5.26}, {"charges": "0/-1", "above_valence_band_eV": 4.59, "below_conduction_band_eV": 3.56}, {"charges": "-1/-2", "above_valence_band_eV": 6.67, "below_conduction_band_eV": 1.48}, {"charges": "-2/-3", "above_valence_band_eV": 7.5, "below_conduction_band_eV": 0.65}], "capture_of_a_carrier": {"charge_before": -1, "captures": "hole", "zero_phonon_line_eV": 4.59, "relaxation_energy_eV": 1.51, "mean_phonon_energy_meV": 57, "huang_rhys_factor": 26.5, "classical_barrier_to_nonradiative_capture_eV": 1.57, "emission_peak_if_radiative_eV": 3.08, "emission_width_at_300_K_eV": 0.77}}, "ground_state": {"method": "r²SCAN", "program": "our DFT code", "energy_above_hull_meV_per_atom": 0, "magnetic_order": "none"}, "notes_on_the_results": {"notes": ["Charges from +3 to −3 were calculated, in a supercell of 80 atoms whose images lie 10.4 Å apart. There, at one mean-value k-point, away from Γ, VASP relaxed 35 defect structures with PBEsol, and then, with r²SCAN, the best at each charge that the defect held. A relaxation stops, often at its first step in the second functional, once it is predicted to gain under 4 meV more in the first or 8 meV in the second, and that gain is counted. One that runs out of steps may have up to 50 meV left. The size correction (after Kumagai and Oba) uses a static permittivity of 11.1.", "VASP then relaxed the perfect cell and seven of the defect's structures in DD-RSH-CAM, on the same lattice. The perfect cell's atoms moved by up to 0.02 Å, which gained 0.06 eV, and the defect's structures were given the same moves beforehand. The valence-band top is the perfect cell's highest level, moved by r²SCAN's step from its k-point to the true top. The gap of 8.15 eV is DD-RSH-CAM's by our DFT code on r²SCAN's structure, plus the 0.04 eV by which relaxing widened it at the cell's k-point. DD-RSH-CAM's share of exact exchange falls from 100% at short range to 29% at long range, which is the inverse of the crystal's electronic permittivity, and is half way between at 0.3 Å.", "With r²SCAN, VASP also relaxed the states that are stable or nearly so in a larger supercell, of 160 atoms whose images lie 12.0 Å apart, and corrected them likewise. That changed their energies by −0.18 eV at +3, −0.10 eV at +2, −0.05 eV at +1, 0.00 eV at 0, 0.00 eV at −1, −0.08 eV at −2 and −0.13 eV at −3. DD-RSH-CAM wasn't run in that cell, and its energies at those charges are given the same changes.", "As the Fermi level rises through the gap, the defect's charge goes from +3 to +2, then +1, then 0, then −1, then −2, then −3. (+3/+2) lies 0.16 eV above the valence-band top and 7.99 eV below the conduction-band bottom. (+2/+1) lies 1.82 eV above the valence-band top and 6.33 eV below the conduction-band bottom. (+1/0) lies 2.88 eV above the valence-band top and 5.26 eV below the conduction-band bottom. (0/−1) lies 4.59 eV above the valence-band top and 3.56 eV below the conduction-band bottom. (−1/−2) lies 6.67 eV above the valence-band top and 1.48 eV below the conduction-band bottom. (−2/−3) lies 7.50 eV above the valence-band top and 0.65 eV below the conduction-band bottom.", "Counting from the valence-band top, the study from r²SCAN's energies, in HSE06's gap of 6.3 eV, has (+3/+2) at 0.30 eV; (+2/+1) at 1.38 eV; (+1/0) at 2.53 eV; (0/−1) at 3.95 eV; (−1/−2) at 5.26 eV; (−2/−3) at 6.04 eV. That puts (+3/+2) 5.96 eV, (+2/+1) 4.88 eV, (+1/0) 3.72 eV, (0/−1) 2.31 eV, (−1/−2) 1.00 eV and (−2/−3) 0.22 eV below HSE06's conduction-band bottom.", "At a charge of −1, with two unpaired electrons and 90% of the atoms' spin on one Ru, it has 6 O at 2.16 to 2.41 Å, where Y had 8 O at 2.30 to 2.45 Å (of which 2 O are now 2.82 Å away). At a charge of −2, with one unpaired electron and 93% of the atoms' spin on one Ru, it has 4 O at 2.09 to 2.13 Å, where Y had 8 O at 2.30 to 2.45 Å (of which 4 O are now 3.13 to 3.30 Å away), and lies 1.0 Å off the site. At a charge of 0, with one unpaired electron and 91% of the atoms' spin on one Ru, it has 6 O at 2.06 to 2.35 Å, where Y had 8 O at 2.30 to 2.45 Å (of which 2 O are now 3.04 Å away), and lies 0.5 Å off the site. At a charge of −3, it has 4 O at 2.13 to 2.18 Å, where Y had 8 O at 2.30 to 2.45 Å (of which 4 O are now 3.22 to 3.43 Å away), and lies 1.1 Å off the site. At a charge of +1, it has 6 O at 2.03 to 2.10 Å, where Y had 8 O at 2.30 to 2.45 Å (of which 2 O are now 2.90 to 2.96 Å away), and lies 0.4 Å off the site.", "The defect's own relaxation in DD-RSH-CAM gained 0.12 eV at +3, 0.55 eV at +2, 0.19 eV at +1, 0.04 eV at 0, 0.01 eV at −1, 0.04 eV at −2 and 0.04 eV at −3.", "At a charge of −1 the defect can capture a hole from the valence-band top, which frees 4.59 eV. The atoms then move, by 2.9 amu^½ Å in mass-weighted distance, and give 1.51 eV to phonons, so the emission peaks at 3.08 eV. Of that relaxation, 0.44 eV is the correction for the cell's size, mostly for the ions' polarisation beyond it. The motion and its forces are only those within the cell. By the forces that set off that motion, the phonons' mean energy is 57 meV, and so the Huang–Rhys factor is 27. That makes the band 0.69 eV wide at half its height in the cold, and 0.77 eV at 300 K. The two states' parabolas cross 1.6 eV up, which is the classical barrier to capture without light. Any error in DD-RSH-CAM's gap passes into these energies. Stiff modes rule the phonons' mean energy, so the Huang–Rhys factor is a lower bound. This isn't the light of a transition within Ru's own d or f shells, which wasn't calculated. This hybrid's light wasn't checked against measurement.", "At a charge of +1 at least one starting structure didn't settle, or rearranged the whole cell, and is left out. Where Ru has a partly filled d or f shell, its levels are less sure, since its starting structures and spins come from semilocal functionals, and a hybrid too can misplace such a shell. That near the valence-band top, and at so high a charge, (+3/+2) may not lie in the gap at all, given the error of the correction for the cell's size.", "In r²SCAN another spin lay about as low at a charge of +3. The hybrid may not have been run with that spin, so such a charge may be more stable than it seems here.", "In the study in r²SCAN, the last hole at a charge of +3 is bound hardly more deeply, if at all, than one that traps itself in the perfect crystal, which gains 0.69 eV with its self-interaction avoided. So it may belong or pass to the host, and that charge may not be stable. In the study in r²SCAN, the last electron at a charge of −3 is bound hardly more deeply, if at all, than one that traps itself in the perfect crystal, which gains perhaps 0.25 eV with its self-interaction avoided. So it may belong or pass to the host, and that charge may not be stable. In our tests on nine oxides of Zn, Cd or main-group metals, DD-RSH-CAM's gap was always wider than the measured one, by 0.7 eV on average. So this gap may be too wide, and levels may lie nearer one edge or both than is given.", "The functionals r²SCAN, HSE06 and DD-RSH-CAM agree that this defect can turn positive (a donor level) or negative (an acceptor level), but not on its charges: in r²SCAN and DD-RSH-CAM it is stable at a charge of +3, +2, +1, 0, −1, −2 and −3; in HSE06 at +2, +1, 0, −1, −2 and −3. A level counts here however deep it is, and needn't dope the crystal. Of the levels that can be compared, (+2/+1) differs most: r²SCAN, HSE06 and DD-RSH-CAM put it 22%, 14% and 22% of the way up their gaps, and differ by 8% of the gap. These results aren't independent: each hybrid starts from r²SCAN's structures and spins and tries no other charge, and r²SCAN takes HSE06's band edges.", "Across a series of dopants on Y's site in this crystal, r²SCAN, HSE06 and DD-RSH-CAM agree on the trend of the levels that all three give as values. Among 6 dopants, 28 pairs of those levels have the same charges and lie at least 5% of the gap apart in some functional, and all three put 28 of these pairs in the same order. That leaves out any level that one of them doesn't settle, on which they may agree less. On whether a dopant can turn positive, negative, both or neither anywhere in the gap, they agree for 5 of the 6 whose stable charges all three give."]}, "run_times": {"this_property": ["Our DFT code, r²SCAN DFPT permittivity and Born charges with their ground state (80 atoms, 3×3×3 k-mesh, further k-points of its own for the field's response): 52 s on 16 vCPUs (Intel Xeon).", "Our DFT code, RPA@r²SCAN dielectric matrix at one q-point with its ground state (80 atoms, 1 k-point, 3,614 empty bands, 100 eV screening cutoff): 3.1 min on 16 vCPUs (AMD EPYC).", "Our DFT code, DD-RSH-CAM single point (80 atoms, 2×2×2 k-mesh): 2.1 min on 16 vCPUs (AMD EPYC).", "Our DFT code, DD-RSH-CAM's screened stand-in single point with band energies (80 atoms, 2×2×2 k-mesh, bands at 1 k-point): 2.2 min on 32 vCPUs (AMD EPYC).", "Our DFT code, r²SCAN single point (80 atoms, 3×3×3 k-mesh): 9 s on 16 vCPUs (AMD EPYC).", "Our DFT code, HSE06 single point with band energies (80 atoms, 2×2×2 k-mesh, bands at 1 k-point): 2.5 min on 32 vCPUs (AMD EPYC).", "Our DFT code, r²SCAN single point with band energies (80 atoms, 3×3×3 k-mesh, bands at 4 k-points): 14 s on 16 vCPUs (AMD EPYC).", "Our DFT code, r²SCAN DFPT Γ-point phonons, permittivity and Born charges with their ground state (80 atoms, 3×3×3 k-mesh, further k-points of its own for the field's response): 4.8 min on 16 vCPUs (AMD EPYC).", "pydefect, finite-size charge corrections, 51 runs: 2 to 4 s each on 4 vCPUs, summing to 1.9 min.", "Its runs, timed or not, include those on the perfect crystal, and the semilocal search for the defect's structures."]}}